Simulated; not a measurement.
{"formula": "Ni9Zn2Ge", "space_group": "P4/mmm", "property": "orbital make-up of the electronic states", "method": {"name": "r²SCAN, with Löwdin's projections of the states", "program": "our DFT code", "known_error": "In our tests on 61 crystals, our DFT code and VASP agreed within 0.05 eV on a centre and 1 point on a share nine times in ten, but another choice of orbitals often changes a share by 10 to 60% of itself, and typically moves a centre by 0.1 eV, or by 0.3 for an early metal's d and 0.7 for a metal's p."}, "notes": ["Our DFT code projects the states on free atoms' orbitals, made orthogonal by Löwdin's method, and our own script averages over energy, so counts and shares are approximate.", "A shell's centre is the mean energy of the middle 80% of its filled states, over all its element's atoms, and its marks are the means around their 10% and 90% points. Its count includes its share of the bonds, so a formally empty shell has one too.", "In our tests against measurement (in arXiv:1505.05245 and arXiv:2007.11150), r²SCAN put the d states of Zn and Cd 1.6 to 3.2 eV too high.", "Energies are from the Fermi level, and states are counted down to −12 eV, or −17 for Zn 3d, Ge 4s and Ge 4p. A shell may have gaps between its marks, so its centre is a mean and needn't be a level. Weight in a distant band can pull a mark far out, and the centre too.", "Densities of states are of both spins, and are converged to about 5%, except beside narrow peaks and in dips. Those at the Fermi level are averaged over about 0.1 eV, so beside a steep edge they take in its tail.", "The rest of the states lies in shells that aren't named, such as most elements' outer s, or in no orbital, as between the atoms. Most metals' empty p shells aren't projected on, so their neighbours' counts and shares take in part of that weight.", "The remaining notes are on the crystal's structure and ground state.", "r²SCAN can give a metal moments that are too large, or that the real one lacks, and can choose the wrong order."], "values": {"filled_shells": {"Ni 3d": {"electrons_per_atom": 8.9, "centre_eV": -1.94, "lower_mark_eV": -3.8, "upper_mark_eV": -0.6}, "Zn 3d": {"electrons_per_atom": 10.0, "centre_eV": -7.24, "lower_mark_eV": -7.5, "upper_mark_eV": -6.5}, "Ge 4s": {"electrons_per_atom": 1.5, "centre_eV": -9.79, "lower_mark_eV": -11.8, "upper_mark_eV": -3.1}, "Ge 4p": {"electrons_per_atom": 3.1, "centre_eV": -4.97, "lower_mark_eV": -7.4, "upper_mark_eV": -2.2}}, "states_at_the_fermi_level_per_eV_per_atom": 0.61, "mean_states_per_eV_per_atom_in_ranges_from_the_fermi_level": {"−1.5 to 0 eV": 1.99, "−0.3 to 0 eV": 0.67, "0 to 0.3 eV": 0.66, "0 to 1.5 eV": 0.45}, "shares_at_the_fermi_level_percent": {"Ni 3d": 80, "Ge 4p": 3, "Ge 4s": 1, "Zn 3d": 1, "the rest": 16}, "states_at_the_fermi_level_per_eV_per_atom_of_its_element": {"Ni 3d": 0.65, "Zn 3d": 0.021, "Ge 4s": 0.069, "Ge 4p": 0.18}}, "structure": {"cell": {"a": 3.536, "c": 10.59}, "sites": [["Ni", "1a", 0, 0, 0], ["Ni", "2e", 0, 0.5, 0.5], ["Ni", "2g", 0, 0, 0.3323], ["Ni", "4i", 0, 0.5, 0.1655], ["Zn", "2h", 0.5, 0.5, 0.3341], ["Ge", "1c", 0.5, 0.5, 0]], "relaxed_in": "r²SCAN", "starting_structure": "a calculated one from the Alexandria database"}, "ground_state": {"method": "r²SCAN", "program": "our DFT code", "energy_above_hull_meV_per_atom": 17, "magnetic_order": "ferromagnetic"}, "notes_on_the_results": {"notes": ["Within 1.5 eV of the Fermi level the density of states, per eV and atom and averaged over about 0.1 eV, is highest (2.83) at −1.30 eV. It stays above half of that from −2.03 to −0.48 eV, which reaches beyond those 1.5 eV. Within 1.5 eV of the Fermi level it is lowest (0.30) at +0.80 eV."]}, "run_times": {"this_property": ["Our DFT code, r²SCAN single point with density of states (12 atoms, 400 k-points, 2,527-point k-mesh for the density of states, spin-polarised): 33 s on 16 vCPUs (AMD EPYC)."]}}